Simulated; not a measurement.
{"formula": "La3CuSnSe7", "space_group": "P6_3", "property": "self-trapping of a carrier as a small polaron", "of": {"carrier": "electron"}, "method": {"name": "r²SCAN+rVV10 supercell at one k-point, searched from several distortions in PBEsol, with the carrier's self-interaction avoided by taking its energy from an orbital of the distorted, neutral cell and its forces from a run with a twentieth of it", "program": "VASP 6.6.1, with our DFT code for the permittivities", "known_error": "In 34 cases in oxides and halides, of which only three were free holes, it agreed with measurement on whether a carrier traps itself."}, "notes": ["A starting distortion around a single atom was calculated for Sn and La, and for no other element.", "Only a few of the crystal's bonds and sites were distorted, so a trap elsewhere isn't ruled out.", "The values leave out spin–orbit coupling.", "The remaining notes are on the crystal's structure and ground state.", "r²SCAN+rVV10 puts Cu's and Ag's filled d levels too high, so such a compound's gap is typically 0.6 to 1.1 eV too narrow, and can close."], "values": {"trapping_energy_eV": 0.0}, "structure": {"cell": {"a": 10.719, "c": 6.313}, "sites": [["La", "6c", 0.1372, 0.3561, 0], ["Cu", "2a", 0, 0, 0.4624], ["Sn", "2b", "1/3", "2/3", 0.5805], ["Se", "2b", "1/3", "2/3", 0.1865], ["Se", "6c", 0.0858, 0.5702, 0.7452], ["Se", "6c", 0.099, 0.2532, 0.475]], "relaxed_in": "r²SCAN+rVV10", "starting_structure": "a calculated one from the Materials Project"}, "ground_state": {"method": "r²SCAN+rVV10", "program": "our DFT code", "energy_above_hull_meV_per_atom": 0, "magnetic_order": "none"}, "notes_on_the_results": {"notes": ["The supercell has 48 atoms, and its images lie 10.7 Å apart. In that cell, at one mean-value k-point, away from Γ, VASP relaxed two starting distortions with PBEsol, in which none bound the electron, and then the likeliest of them with r²SCAN+rVV10. In r²SCAN+rVV10, at that k-point, the undistorted cell's lowest empty orbital is 44% on Se, 30% on Sn and 23% on La, counting only what lies within spheres about the atoms, which would miss much of it if it is s-like.", "No self-trapped electron was found. From the likeliest starting structure it spread too far to count as localised in both functionals, even when the forces that it exerts on the atoms were artificially increased. So the trapping energy is given as 0. A large polaron, wider than the cell, isn't ruled out."]}, "run_times": {"this_property": ["Our DFT code, r²SCAN single point, 2 runs (24 atoms): 25 s (36 k-points) and 38 s (96 k-points) on 4 vCPUs (Intel Xeon 6975P-C).", "Our DFT code, r²SCAN single point with band energies, 2 runs (24 atoms, 36 k-points): 56 s (bands at 18 k-points) and 82 s (bands at 38 k-points) on 4 vCPUs (AMD EPYC 9R45).", "Our DFT code, r²SCAN DFPT Γ-point phonons, permittivity and Born charges with their ground state (24 atoms, 45 k-points, further k-points of its own for the field's response): 54 min on 4 vCPUs (AMD EPYC 7R43)."]}}